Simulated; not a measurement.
{"formula": "Ag2GeSbTe4", "space_group": "P2/m", "property": "relaxed structure and formation energy", "method": {"name": "r²SCAN+rVV10", "program": "dft"}, "notes": ["A learned potential took the relaxation's first steps, and DFT finished it. No distortion of lower symmetry was looked for, except any that an order of spins or orbitals brings, so the crystal may be unstable against one.", "The values with spin–orbit coupling rest on a further run, with no atom moved. All the others leave it out.", "The hull is built from a list of measured and predicted phases of these elements, in the same method. Most of those were relaxed by a learned potential and then loosely by DFT, which in a few left the potential's cell as it was.", "In our tests the cohesive energies of 22 transition metals missed by 0.4 eV per atom on average, and a compound carries its elements' errors in proportion.", "The states at the Fermi level are averaged over about 0.1 eV.", "A label such as Ag1 counts that element's sites, in the structure's order.", "Our list of phases has no other structure of this formula, so none was compared."], "structure": {"cell": {"a": 7.293, "b": 4.213, "c": 7.269, "beta": 109.53}, "sites": [["Ag", "1a", 0, 0, 0], ["Ag", "1e", 0.5, 0.5, 0], ["Ge", "1f", 0, 0.5, 0.5], ["Sb", "1g", 0.5, 0, 0.5], ["Te", "2m", 0.2444, 0, 0.7535], ["Te", "2n", 0.24, 0.5, 0.2422]], "relaxed_in": "r²SCAN+rVV10", "before_relaxation": {"source": "a calculated one from the Alexandria database", "space_group": "P2/m", "cell": {"a": 7.37, "b": 4.257, "c": 7.387, "beta": 110.18}, "sites": [["Ag", "1a", 0, 0, 0], ["Ag", "1e", 0.5, 0.5, 0], ["Ge", "1f", 0, 0.5, 0.5], ["Sb", "1g", 0.5, 0, 0.5], ["Te", "2m", 0.2465, 0, 0.7534], ["Te", "2n", 0.2382, 0.5, 0.2424]]}}, "values": {"formation_energy_eV_per_atom": -0.08, "energy_above_hull_meV_per_atom": 18, "cohesive_energy_eV_per_atom": 2.98, "band_gap_eV": 0.0, "states_at_fermi_level_per_eV_per_atom": 0.27, "unenhanced_sommerfeld_coefficient_mJ_per_K2_per_mol_of_atoms": 0.63, "density_g_per_cm3": 7.26, "volume_Å3_per_atom": 26.31, "magnetic_order": "none", "formation_energy_with_spin_orbit_eV_per_atom": -0.072, "band_gap_with_spin_orbit_eV": 0.0, "states_at_fermi_level_with_spin_orbit_per_eV_per_atom": 0.28, "dimensions_of_bonding": 3, "is_polar": false, "nearest_neighbours_Å": {"Ag–Te": 2.92, "Ge–Te": 2.96, "Sb–Te": 3.03}, "neighbours": {"Ag1": "6 Te at 2.92 Å [AgTe₆ octahedron]", "Ag2": "6 Te (4 at 2.98 and 2 at 2.99 Å) [AgTe₆ octahedron]", "Ge": "6 Te (2 at 2.96 and 4 at 2.97 Å) [GeTe₆ octahedron]", "Sb": "6 Te at 3.03 Å [SbTe₆ octahedron]", "Te1": "3 Ag (1 at 2.92 and 2 at 2.98 Å), 2 Ge at 2.97 Å and 1 Sb at 3.03 Å", "Te2": "3 Ag (2 at 2.92 and 1 at 2.99 Å), 1 Ge at 2.96 Å and 2 Sb at 3.03 Å"}, "lowest_mixture_of_other_formulas": [{"formula": "GeSbTe3", "space_group": "R-3", "share_of_atoms": 0.625, "formation_energy_eV_per_atom": -0.108, "structure_is_by_analogy": true}, {"formula": "Ag2Te", "space_group": "P2_1/c", "share_of_atoms": 0.375, "formation_energy_eV_per_atom": -0.081, "structure_is_from": "the Materials Project"}], "energy_above_that_mixture_meV_per_atom": 18}, "notes_on_the_results": {"notes": ["Through its 6 Te, Ag1 shares edges with 6 Ag, 4 Ge and 2 Sb, and corners with 6 Sb. Through its 6 Te, Ag2 shares edges with 6 Ag, 2 Ge and 4 Sb, and corners with 6 Ge. Through its 6 Te, Ge shares edges with 6 Ag, 2 Ge and 4 Sb, and corners with 6 Ag. Through its 6 Te, Sb shares edges with 6 Ag, 4 Ge and 2 Sb, and corners with 6 Ag.", "The formation energy is relative to fcc Ag, diamond Ge, rhombohedral Sb and trigonal Te.", "No lower state came from starting with parallel spins."], "on_the_method": {"known_error": "On compounds with a large volume per atom in our tests, it missed measured formation enthalpies by 0.06 eV per atom and volumes by 1.7% on average. Its competing phases and elements may have used any of our builds. Put on one zero, their energies agreed within 0.13 meV per atom in nine of ten, but about one magnetic run in fifty ended in another state."}}, "run_times": {"relaxation_and_ground_state": ["The learned potential PET-MAD, first guess at the structure, which DFT may not use (8 atoms): 9 s on 4 vCPUs (AMD EPYC).", "r²SCAN+rVV10 single point, 2 runs (8 atoms): 15 s (144 k-points, light settings) and 16 s (48 k-points, spin-polarised) on 4 vCPUs (AMD EPYC).", "r²SCAN+rVV10 single point, 3 runs (8 atoms): from 7 s (144 k-points, spin-polarised, light settings) to 10 s (420 k-points) on 16 vCPUs (AMD EPYC), summing to 26 s.", "r²SCAN+rVV10 relaxation, 2 runs (8 atoms): 11 s (168 k-points, 6 steps) and 19 s (420 k-points, 5 steps) on 16 vCPUs (AMD EPYC).", "r²SCAN+rVV10 single point with band energies (8 atoms, 240 k-points, bands at 299 k-points): 12 s on 16 vCPUs (AMD EPYC).", "r²SCAN+rVV10 single point with density of states (8 atoms, 96 k-points, 768-point k-mesh for the density of states): 11 s on 16 vCPUs (AMD EPYC).", "r²SCAN+rVV10+SOC single point with density of states (8 atoms, 96 k-points, 768-point k-mesh for the density of states): 32 s on 16 vCPUs (AMD EPYC).", "Together these used 32 vCPU-minutes."]}}